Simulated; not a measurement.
{"formula": "Mg2ZnO3", "space_group": "P-3m1", "property": "point defect", "of": {"defect": "interstitial H"}, "method": {"name": "r²SCAN supercell at one k-point, searched from several starting structures in PBEsol, corrected for its size, and set against HSE06's band edges", "program": "VASP 6.6.1, with our DFT code for the band edges and the permittivity, and pydefect 0.10.1 for the correction", "known_error": "This sort of defect wasn't checked systematically, but donors' levels deeper than 0.1 eV were 0.4 eV from measured ones on average, and anion vacancies' 0.6 eV; formation energies were 0.5 eV off for Schottky and Frenkel pairs, nearly all in halides, and a like calculation of neutral oxygen vacancies was 0.8 eV off."}, "notes": ["Charges from +1 to −1 were calculated, in a supercell of 96 atoms whose images lie 10.4 Å apart. There, at one mean-value k-point, away from Γ, VASP relaxed twelve defect structures with PBEsol, and then, with r²SCAN, the best at each charge that the defect held. A relaxation stops, often at its first step in the second functional, once it is predicted to gain under 4 meV more in the first or 8 meV in the second, and that gain is counted. One that runs out of steps may have up to 50 meV left. The size correction (after Kumagai and Oba) uses a static permittivity of 12.3 to 14.2 by axis.", "Only its likeliest places were calculated, so a lower one may have been missed. Only the nearest neighbours are listed, so longer bonds may be left out. HSE06 often makes so wide a gap too narrow, by a few tenths of an eV or, in the widest, by over 2 eV, so levels may lie further from one edge or both than is given, and one just inside the true gap may be missed. The edges' error also passes into the formation energies of charged states, and of those with a shallow or localised carrier.", "The remaining notes are on the crystal's structure and ground state.", "The gap in r²SCAN is typically 20 to 30% too narrow, by our tests."], "caution": "Some of these results are doubtful; see the notes after them.", "structure": {"cell": {"a": 2.991, "c": 7.307}, "sites": [["Mg", "2d", "1/3", "2/3", 0.3341], ["Zn", "1a", 0, 0, 0], ["O", "1b", 0, 0, 0.5], ["O", "2d", "1/3", "2/3", 0.8283]], "relaxed_in": "r²SCAN", "starting_structure": "a calculated one from the Materials Project"}, "values": {"host_band_gap_eV": 4.97, "stable_charges": null, "transition_levels": [{"charges": "+1/0", "above_valence_band_eV": null, "below_conduction_band_eV": null}, {"charges": "0/-1", "above_valence_band_eV": null, "below_conduction_band_eV": null}], "formation_energy_with_fermi_level_at_valence_band_top_eV": {"+1": -0.9, "0": null, "-1": 7.82}, "formation_energy_with_fermi_level_in_mid_gap_eV": 1.59, "growth_for_these_energies": {"favours_the_defect": "most", "chemical_potentials_from_elements_at_0_K_eV": {"H": -0.71}, "in_equilibrium_with": ["H₂ gas at 1000 K and 1 bar"]}, "unpaired_electrons": {"+1": 0, "0": 1, "-1": 0}}, "ground_state": {"method": "r²SCAN", "program": "our DFT code", "energy_above_hull_meV_per_atom": 34, "magnetic_order": "none"}, "notes_on_the_results": {"notes": ["Aligned by the mean electrostatic potential, HSE06's valence-band top lies 0.92 eV below r²SCAN's, and its conduction-band bottom 0.17 eV above r²SCAN's, whose gap is 3.88 eV with the supercell's settings. Unless it is said below, a deep level stays put while those edges move, so its depth changes by that edge's shift.", "At a charge of +1, it has 1 O at 0.97 Å. At a charge of −1, it has 3 Zn at 1.68 to 1.73 Å and 1 Mg at 1.96 Å. At a charge of 0 the defect has the localised electron. 28% of its orbital is on one Zn, with 40% in all on three O and 10% on one H nearby. The Zn's 5 bonds to O, of 1.96 to 2.17 Å, change by between −0.02 and +0.13 Å. Another bond of 0.97 Å, between one H and one O, lengthens by 0.17 Å. Farther out, one H at 1.95 Å moves most, by 0.43 Å.", "The following capture's numbers are only for information, and aren't settled, since the energy of one of its two charges isn't. At a charge of 0 the defect can capture a hole from the valence-band top, which frees 4.29 eV. The atoms then move, by 2.7 amu^½ Å in mass-weighted distance, and give 1.85 eV to phonons, so the emission peaks at 2.45 eV. Of that relaxation, 0.43 eV is the correction for the cell's size, mostly for the ions' polarisation beyond it. The motion and its forces are only those within the cell. By the forces that set off that motion, the phonons' mean energy is 179 meV, and so the Huang–Rhys factor is 10. That makes the band 1.35 eV wide at half its height in the cold, and 1.36 eV at 300 K. The two states' parabolas cross 0.81 eV up, which is the classical barrier to capture without light. Any error in HSE06's gap passes into these energies.", "At a charge of 0 the electron is loosely trapped. In our tests such ones came out up to 1.1 eV deeper than in HSE06, so that charge's energy and levels aren't settled.", "These numbers aren't settled, and are only for information. The charges that came out stable are +1, 0 and −1. With the Fermi level at the valence-band top, the formation energy came out at 3.40 eV at a charge of 0. A localised carrier's energy is from an orbital of the distorted cell without it, and moves with its band edge from r²SCAN to HSE06. Counted from the valence-band top, the runs put the level (+1/0) at 4.29 eV and the level (0/−1) at 4.42 eV.", "H₂ is taken as no richer than at 1000 K and 1 bar, and all else is at 0 K. Steam and hydrogen's other gaseous compounds are counted only as solids at 0 K, so in a crystal that hydrogen reduces easily the true formation energy is higher. With the Fermi level less than 0.90 eV above the valence-band top its energy is below zero, so it would form until it had pushed the Fermi level back.", "The remaining notes are on the crystal's structure and ground state.", "Learned potentials relaxed some other structures of this formula and put them higher, and DFT didn't calculate them, so one may still be lower."]}, "run_times": {"this_property": ["Our DFT code, r²SCAN single point (6 atoms, 243 k-points): 3 s on 4 vCPUs (AMD EPYC 9R45).", "Our DFT code, HSE06 single point with band energies (6 atoms, 147 k-points, bands at 3 k-points): 15 s on 16 vCPUs (AMD EPYC).", "Our DFT code, r²SCAN single point with band energies (6 atoms, 400 k-points, bands at 4 k-points): 3 s on 4 vCPUs (AMD EPYC 9R45).", "Our DFT code, r²SCAN DFPT Γ-point phonons, permittivity and Born charges with their ground state (6 atoms, 243 k-points, further k-points of its own for the field's response): 12 s on 4 vCPUs (AMD EPYC 9R45).", "pydefect, finite-size charge corrections, 17 runs: 2 to 3 s each on 4 vCPUs (AMD EPYC), summing to 40 s.", "Its runs, timed or not, include those on the perfect crystal, and any on an element, but not those behind its hull of competing phases."]}}